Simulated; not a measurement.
{"formula": "Te", "space_group": "P3_121", "property": "relaxed structure and ground state", "method": {"name": "PBE", "program": "VASP 6.6.1", "in_general": "The crystal is relaxed with density functional theory in VASP, a plane-wave PAW code, using PBE, a GGA functional, with spin. DFT starts from a learned potential's guess (PET-MAD or PET-OMat) where that lies near the starting structure, and from the starting structure too where the guess goes far. A few collinear magnetic orders are tried wherever a moment survives, and the relaxation keeps the starting symmetry unless such an order lowers it. All this is at 0 K, for perfectly ordered crystals, without zero-point energy, spin–orbit coupling, a Hubbard U or long-range dispersion forces. VASP gives the energies, forces and stresses, and our own optimiser moves the atoms and the cell, with the stress corrected for the finite cutoff.", "caveats": ["Spin–orbit coupling, which is left out, may narrow or close this gap. In our tests on 257 tellurides, pooled over methods from PBE and r²SCAN to hybrids and G₀W₀, it took 0.2 eV off the gap in the median, and up to 0.6."]}, "structure": {"cell": {"a": 4.51, "c": 5.958}, "sites": [["Te", "3a", 0.2696, 0, "1/3"]], "relaxed_in": "PBE", "starting_structure": "a measured one from the Crystallography Open Database", "before_relaxation": {"space_group": "P3_121", "cell": {"a": 4.457, "c": 5.929}, "sites": [["Te", "3a", 0.2633, 0, "1/3"]]}}, "values": {"volume_Å3_per_atom": 34.98, "density_g_per_cm3": 6.06, "formation_energy_eV_per_atom": 0.0, "band_gap_eV": 0.17, "least_direct_gap_eV": 0.19, "magnetic_order": "none"}, "measured": ["Measured at an unlisted temperature: a = 4.457 Å and c = 5.929 Å (Cherin and Unger, Acta Crystallographica 23, 670, 1967; COD 2310839). The relaxed volume is 2.9% larger. In the measured cell, the relaxed fractional coordinates put every atom within 0.03 Å of its measured place."], "notes_on_the_results": {"notes": ["Relaxed Te: space group P3_121, 3 atoms in the primitive cell, 34.98 Å³ per atom, 6.06 g/cm³", "Neighbours: Te has 2 Te at 2.89 Å (102° apart).", "The strongest bonds, judged by their lengths, form chains, and the shortest contact between those is Te–Te at 3.50 Å.", "Formation energy: 0.000 eV per atom, from trigonal Te (space group P3_121).", "Magnetism: no moments survive from a start with parallel spins.", "Band gap (PBE): 0.17 eV, indirect, from a point near k = (0.33, 0.33, 0.47) to H. At their nearest, the two edges' k-points lie 0.03 Å⁻¹ apart. The least direct gap is 0.19 eV, at a point near k = (0.33, 0.33, 0.49). Spin–orbit coupling, which is left out, may narrow or close this gap. In our tests on 257 tellurides, pooled over methods from PBE and r²SCAN to hybrids and G₀W₀, it took 0.2 eV off the gap in the median, and up to 0.6. Here k is in the reciprocal axes of the conventional cell."]}, "run_times": {"this_calculation": ["VASP, PBE single point (3 atoms, 48 k-points, spin-polarised, light settings): 7 s on 16 vCPUs (AMD EPYC).", "The learned potential PET-OMat, finite-difference Hessian to precondition DFT's relaxation, 2 runs (3 atoms): 8 to 14 s each on 4 vCPUs (AMD EPYC).", "VASP, PBE relaxation, 2 runs (3 atoms): 29 s (100 k-points, 5 steps) and 44 s (240 k-points, 4 steps) on 16 vCPUs (AMD EPYC).", "VASP, PBE single point with band energies (3 atoms, 240 k-points, bands at 160 k-points): 26 s on 16 vCPUs (AMD EPYC).", "Together these used 30 vCPU-minutes."]}}